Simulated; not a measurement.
{"formula": "P", "space_group": "P2/m", "property": "refractive index and optical absorption", "method": {"name": "r²SCAN+rVV10 by independent particles, moved to HSE06's gap, without excitons, local fields, phonons or spin–orbit coupling", "program": "dft", "known_error": "In our tests on 54 crystals with direct gaps over 1.2 eV, it missed the refractive index measured below the gap by 3% on average, while Abbe numbers were about a quarter too high, and absorption near the edge was often only half the measured."}, "notes": ["Coordinates of k are in the reciprocal axes of the conventional cell."], "caution": "Some of these results are doubtful; see the notes after them.", "values": {"refractive_index_at_long_wavelengths": 3.5, "electronic_permittivity": 12.3, "refractive_index_at_589_nm": 3.53, "refractive_index_at_589_nm_by_polarisation": {"at 28° from c": 3.2, "at 42° from a": 3.67, "along b": 3.75}, "birefringence_at_long_wavelengths": 0.854, "birefringence_at_589_nm": 0.55, "abbe_number": null, "onset_of_direct_absorption_at_1_per_μm_eV": 0.78, "onset_above_band_gap_eV": 0.25, "onset_of_direct_absorption_at_10_per_μm_eV": 2.29, "direct_absorption_at_589_nm_per_μm": 8.8, "efficiency_of_an_ideal_solar_cell_0.5_μm_thick_by_direct_absorption_percent": 13.5}, "measured": ["Measured on P (white, I-43m): refractive index 2.093 (at 657 nm).", "Measured on P (tetragonal red (red P-IV)): refractive index 2.72 (single crystal, in the basal plane).", "Measured on P (I-43m): refractive index 2.1442 (at 589 nm, isotropic form).", "Measured on P (black phosphorus, Cmce): size of the birefringence 0.245 (at 520 nm)."], "structure": {"cell": {"a": 4.509, "b": 3.294, "c": 5.604, "beta": 103.94}, "sites": [["P", "2m", 0.0298, 0, 0.306], ["P", "2n", 0.3572, 0.5, 0.3055]], "relaxed_in": "r²SCAN+rVV10", "starting_structure": "a calculated one from the Alexandria database"}, "ground_state": {"method": "r²SCAN+rVV10", "program": "dft", "energy_above_hull_meV_per_atom": 14, "magnetic_order": "none"}, "notes_on_the_results": {"notes": ["Every transition is moved up by 0.42 eV, which makes the least direct gap 0.78 eV, as in HSE06. The band gap in HSE06 is 0.53 eV, and without phonons nothing is absorbed between the two.", "The transition across r²SCAN+rVV10's least direct gap, at the zone-boundary point k = (0, 0, 0.5), is allowed: its Kane energy 2|p|²/m is 2.43 eV, as a mean over polarisations.", "Some polarisation reaches 1 per μm at 0.78 eV, and at 2.32 eV all of them do, a spread of 1.54 eV. The first polarisation lies at 26° from a and the last along b, 90° apart.", "Up to 8 eV, the mean ε₂, smoothed by 0.1 eV, has peaks of 3.9 at 1.0 eV and 19 at 5.3 eV.", "Light of 589 nm lies above the direct gap, so the index there is the real part of a complex one, which we haven't tested and which can change fast with the wavelength. The mean index rises by 0.2200 from 656 to 486 nm, for an Abbe number of 11.5, which doesn't count, since the crystal absorbs at or near those wavelengths.", "Sunlight (AM1.5G) offers 65.8 mA/cm² above the band gap of 0.53 eV, of which a film 500 nm thick on a mirror, with no reflection at its front, absorbs 55.7 by direct transitions. With only the radiative loss of a perfect absorber with that gap, a film's efficiency would be 13.5%. That is as uncertain as the absorption near the edge.", "The shift exceeds the gap that it corrects, so the strength of the absorption near the edge is uncertain. Local fields would lower the index and the absorption most for light polarised perpendicular to its layers. In our tests on four layered semiconductors, that index less the one within the layers was 0.2 to 0.6 too high, so a large birefringence may be half the real one, and a small one many times too small or of the wrong sign.", "The onsets share the error of HSE06's gap. In our tests on 27 semiconductors to which it gave under 1 eV, HSE06 missed the measured gap by 0.2 eV on average.", "The remaining notes are on the crystal's structure and ground state.", "The crystal lies 14 meV per atom above another structure of this formula, in space group P2/c.", "In r²SCAN+rVV10, a gap as narrow as this crystal's is often half the real one, or less."]}, "run_times": {"this_property": ["HSE06 single point with band energies, 2 runs (4 atoms, 180 k-points): 11 s (bands at 5 k-points) and 13 s (bands at 3 k-points) on 16 vCPUs (AMD EPYC).", "r²SCAN+rVV10 single point with independent-particle optics, 2 runs (4 atoms, 392 k-points): 8 s (1 k-point for the optics, 6 empty bands) and 4.6 min (17 empty bands, k·p interpolation between the k-points) on 4 vCPUs (AMD EPYC).", "Together these used 25 vCPU-minutes."]}}